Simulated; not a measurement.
{"formula": "AcNpO4(OH)2", "space_group": "P-1", "property": "Bader charges", "method": {"name": "r²SCAN, with Bader's analysis of the density", "program": "our DFT code", "known_error": "In our tests on over 100 crystals, our DFT code's and VASP's mean charges of an element differed by 0.01 e in the median, and by about 0.3 e at most, in perchlorates, where our DFT code's match a calculation with all the electrons."}, "notes": ["Sites are numbered by element in the order of the structure's list, and are given only where an element's atoms differ by 0.05 e or more.", "A Bader charge is not an oxidation state: in a salt it's usually smaller, and in an alloy it also counts how the atoms share the space.", "Our own script averages the atoms' charges, and gives any maximum of the density on a bond between two like atoms of a non-metal or metalloid to those atoms.", "The values leave out spin–orbit coupling.", "The remaining notes are on the crystal's structure and ground state.", "Where empty 5f levels set the gap, that in r²SCAN can be far narrower than a hybrid functional's, and we haven't tested it against measurement.", "With spin–orbit coupling a gap in r²SCAN is usually too narrow, so it needn't be nearer the real one than the gap without."], "values": {"mean_charges_e": {"Ac": 2.43, "Np": 2.96, "O": -1.1, "H": 0.61}, "charges_of_unlike_sites_e": {"O1": -1.26, "O2": -1.0, "O3": -1.04}, "mean_basin_volumes_Å3": {"Ac": 22.7, "Np": 13.4, "O": 16.3, "H": 2.0}}, "structure": {"cell": {"a": 4.848, "b": 5.799, "c": 5.841, "alpha": 67.05, "beta": 74.42, "gamma": 67.17}, "sites": [["Ac", "1a", 0, 0, 0], ["Np", "1h", 0.5, 0.5, 0.5], ["O", "2i", 0.1078, 0.7324, 0.7235], ["O", "2i", 0.2405, 0.5285, 0.2934], ["O", "2i", 0.4539, 0.1713, 0.7399], ["H", "2i", 0.0662, 0.3115, 0.2787]], "relaxed_in": "r²SCAN", "starting_structure": "a calculated one from the Alexandria database"}, "ground_state": {"method": "r²SCAN", "program": "our DFT code", "energy_above_hull_meV_per_atom": 23, "magnetic_order": "none"}, "run_times": {"this_property": ["Our DFT code, r²SCAN single point with Bader charges (10 atoms, 294 k-points): 16 s on 16 vCPUs (Intel Xeon)."]}}